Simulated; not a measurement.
{"fragment": "HCOOH", "formula": "CH2O2", "covered_by": "chd*, 2 in the cell, or 1.2 a nm²", "abbreviations": {"chd": "1,3-cyclohexadiene, C6H8"}, "face": "Ru(10-15)", "about": "Part of a network of reactions for the thermal atomic layer deposition of Ru on itself. The slab was cut from the crystal at rev-vdW-DF2's lattice (a = 2.711, c = 4.276 Å), and is 7.2 Å thick, with its lowest 50% of atoms held. It has narrow (0001) terraces, between steps of both close-packed sorts. In rev-vdW-DF2's tests of this slab with Cl, CO and an adatom, a finer k-mesh than the energies' moved an energy of adsorption by up to 0.01 eV (0.6%), a wider cell (where the site was the same) by 0.01 eV (0.6%), and more held layers by 0.13 eV (7.0%), where the percentages are of those energies' mean size.", "method": "Plane-wave PAW DFT in our DFT code. rev-vdW-DF2 made the structures and vibrations, from starts that learned potentials proposed, and r²SCAN+rVV10, optB88-vdW and RPBE are single points on those structures. optB88-vdW is close kin to rev-vdW-DF2, so their agreement shows little. RPBE has no dispersion, so it binds large fragments too weakly, to the slab and to each other. A star marks what is adsorbed. Energies are electronic, with no zero-point energy unless they say so. PET-MAD ran with D3 dispersion. The slab is Ru100, with its lowest 50 atoms held, in a cell of 1.69 nm² by 25 Å, with a dipole correction. Its k-mesh is 2×2 shifted for structures and 2×2 shifted for energies, which are extrapolated from a Gaussian smearing of 0.2 eV. Each energy had a search for lower electronic states. rev-vdW-DF2's also tested for a magnet, and the other methods have spin only where it found one. In a bond or a structure the slab's atoms are marked (s) and the layer's (l), and z is from the slab's highest atom under the layer alone. Atoms count as bonded within 1.22 times the sum of their covalent radii plus 0.1 Å, and hollows of different stacking aren't told apart. Wavenumbers are with the slab held still, so by the reduced mass the stretch of a bond to one of its atoms is too low, by up to about half where that atom is much the lighter. The layer is held still too, so the stretch of a heavy atom's bond to one of its light atoms can be several times too low. The layer's copies are spectators, and whatever the equation names is added to them. Every structure has that same count, which stay whole on the slab but are arranged anew, and its energy is taken against the layer alone, as its own search arranged it, which needn't be the lowest way. What is added can squeeze the spectators into the rest of a small cell, which can cost more than on a wide face at this coverage. Only a metal atom that is added, bare or in a complex, may bond to spectators, and not if one of its ligands is their like. Any other bond to one counts as another species, and so as another step. Whether such a layer would form, or last at a process's temperature, isn't tested here.", "the_layer_alone_in_rev-vdW-DF2": {"copies_by_their_bonds": {"C to 1 Ru (×4)": 2}}, "known_errors": ["Against 9 binding energies of H, O and small molecules on Ru, Rh and Ir, derived from measurements, the mean absolute error was 0.33 eV (29% of the mean size) in rev-vdW-DF2, 0.49 (43%) in r²SCAN+rVV10, 0.33 (29%) in optB88-vdW and 0.29 (25%) in RPBE. In rev-vdW-DF2, all of them were too strong. RPBE's error is mostly that of NH₃ and two alkanes, which it binds too weakly or not at all. In rev-vdW-DF2, 7 differences between them of over 0.2 eV (0.61 on average) were 25% off, and 100% had the right sign. So rev-vdW-DF2 missed our pass mark (0.2 eV and 25%, with differences under 50% off and 85% right in sign). Trends between faces are barely tested. No measured case had a halogen, a precursor or a large ligand, or was on Mo or a compound.", "That check is of clean faces. Among spectators only two values were checked, water's binding among O on Ru and CO's barrier to burning among O on Rh (with 0.44 of a layer, against the measured 0.5), and the mean absolute error was 0.18 eV (20% of the mean size) in rev-vdW-DF2, 0.33 (37%) in r²SCAN+rVV10, 0.18 (21%) in optB88-vdW and 0.27 (30%) in RPBE. These are too few for a pass.", "A lower arrangement may exist. A fragment that is no step's reactant has seldom had such a start.", "Of 161 random states and tops on covered faces, a search twice as long from another seed found one lower by over 0.1 eV for 29 (18%), by 1.12 eV at most, and only a higher one for 25. It found one for 1 of the 2 that had none.", "In 14 random cases with no spin in the narrower cells, VASP's r²SCAN+rVV10 gave the saddles' heights over their two ends within 0.008 eV of this program's on average (1.0% of their mean size), and 0.04 eV at worst."], "search": "The learned potential PET-MAD relaxed 66 starts, and then 32 changes to the lowest. Some were set aside, as it broke up (3 starts). Another learned potential relaxed the lowest again. DFT relaxed 4 of the proposed structures.", "reaction": "HCOOH(g) → HCOOH*", "its_energy_eV": {"covered": {"rev-vdW-DF2": -1.12, "r²SCAN+rVV10": -1.36, "optB88-vdW": -1.14, "RPBE": -0.31, "range": "1.05 eV, 107% of their mean size (0.24 eV without RPBE)", "signs": "agree"}, "clean": {"rev-vdW-DF2": -1.31, "r²SCAN+rVV10": -1.6, "optB88-vdW": -1.29, "RPBE": -0.52}}, "rise_from_the_clean_face_eV": {"rev-vdW-DF2": 0.18, "r²SCAN+rVV10": 0.24, "optB88-vdW": 0.14, "RPBE": 0.22, "range": "0.10 eV, 51% of their mean size (0.10 eV without RPBE)", "signs": "agree"}, "in_rev-vdW-DF2": {"bonded": "O to 1 Ru (×2); C to 1 Ru", "bonded_on_the_clean_face": "O to 1 Ru (×2); C to 1 Ru", "bonds_to_the_slab_Å": {"O1–Ru(s)": [2.0], "C2–Ru(s)": [2.12], "O4–Ru(s)": [2.29]}, "own_bonds_Å": {"O1–C2": 1.33, "C2–H3": 1.1, "C2–O4": 1.44, "O4–H5": 0.99}, "bader_charge_e": -0.51, "bader_charges_e": {"O1": -1.05, "C2": 0.92, "H3": 0.07, "O4": -1.01, "H5": 0.56}, "work_function_eV": {"the_layer_alone": 4.21, "with_it": 4.26}, "wavenumbers_cm-1": "57 100 139 222 380 435 482 585 798 978 1092 1205 1299 2951 3411", "to_the_nearest_spectators_Å": ["H5–H(l) 2.03", "H3–H(l) 3.22"], "structure_Å": "O1 0.00 0.00 1.98; C2 0.84 -1.03 1.94; H3 1.69 -1.00 2.64; O4 0.25 -2.34 2.01; H5 -0.64 -2.28 1.60; Ru(s) -0.01 0.56 0.06; Ru(s) 1.41 -1.87 0.09; H(l) -2.28 -2.86 2.64; H(l) 4.46 0.63 2.88"}, "notes": ["Some of the clean face's values are from a cell of another width."], "doubts": ["Some of these results are doubtful; see the notes after them."], "notes_on_the_results": {"doubts": ["In rev-vdW-DF2 1 of 5 starts of HCOOH* on the clean face didn't stay as they were. The lowest of those became COOH* + H*, 0.36 eV below the given state, which may be short-lived."]}, "run_times": ["a search for a fragment's layers with the learned potential PET-MAD (198 atoms): 7,000 s on 16 vCPUs (AMD EPYC).", "anneals by molecular dynamics, and relaxations with a learned potential, and not DFT (128 atoms): 88 s on one shared H100.", "relaxations with a learned potential, and not DFT, 2 runs (128 to 133 atoms): 2 s each on one shared H100.", "rev-vdW-DF2 relaxation of a slab in our DFT code, 8 runs (128 to 133 atoms): 254 to 3,314 s each on 16 vCPUs (AMD EPYC, Intel Xeon).", "rev-vdW-DF2 single point on a slab in our DFT code, with a search for lower electronic states, 4 runs (128 to 133 atoms): 129 to 796 s each on 16 vCPUs (AMD EPYC, Intel Xeon).", "a search for a fragment's poses with the learned potential PET-MAD (105 atoms): 786 s on 16 vCPUs (AMD EPYC).", "a search for a fragment's poses among spectators with the learned potential PET-MAD (133 atoms): 583 s on 16 vCPUs (Intel Xeon).", "r²SCAN+rVV10 single point on a slab in our DFT code, with a search for lower electronic states, 2 runs (128 to 133 atoms): 284 to 396 s each on 16 vCPUs (AMD EPYC).", "optB88-vdW single point on a slab in our DFT code, with a search for lower electronic states, 2 runs (128 to 133 atoms): 103 to 104 s each on 16 vCPUs (AMD EPYC, Intel Xeon).", "RPBE single point on a slab in our DFT code, with a search for lower electronic states, 2 runs (128 to 133 atoms): 68 to 104 s each on 16 vCPUs (AMD EPYC, Intel Xeon).", "rev-vdW-DF2 force constants of an adsorbate by finite differences in our DFT code (133 atoms): 1,203 s on 16 vCPUs (AMD EPYC)."]}